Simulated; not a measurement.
{"series": "Capture at the (-2/-3) level of F_O in Hf₀.₅Zr₀.₅O₂ in hafnia's polar orthorhombic form, with Hf and Zr in alternate (001) planes, alone and with a neighbouring defect", "what_changes": "the neighbour", "about": "These values are gathered from the members' own records, and the series may have further members that aren't given here. A pair of members is compared in the methods that have both. The methods disagree on it if two put it in opposite orders, each by more than any stated margin, and it's otherwise too close to tell if one is within that margin. Signs are counted likewise. A percentage is null where the mean size is within the margin. Agreement between methods doesn't show that they're right.", "quantities": [{"quantity": "the level above the valence band, in eV", "methods_and_checks": ["DFT, in supercells of 120 to 224 sites, with the screened hybrid HSE06, r²SCAN with 1/ε∞ of exact exchange (DD-r²SCAN), the middle-range hybrid HISS and plain r²SCAN. Each has its own band edges and its own curves, along the line between the two charges' minima. A small v is a vacancy. HSE06's levels passed their lab check, missing 55 measured ones, mostly in Si, Ge and GaN, by 0.13 eV on average (10% of the gap), while HISS's and r²SCAN's failed it. HSE06's differences within a host missed by 0.14 eV, nearly their own mean size, its only three in oxides were about 0.4 eV too shallow, and no gate oxide or silicon nitride was checked."], "members": [{"member": "F_O–v_Hf", "note": "It lies on site 2 of O's 4 kinds (2 Hf and 1 Zr at a mean 2.11 Å in the crystal). -2 is never the stable charge. Its own record has further notes.", "HSE06": 1.4, "DD-r²SCAN": 1.8, "HISS": 1.96, "r²SCAN": 0.7}, {"member": "F_O–v_O", "note": "It lies on site 1 of O's 4 kinds (1 Hf and 2 Zr at a mean 2.11 Å in the crystal) and site 2 of O's 4 kinds (2 Hf and 1 Zr at a mean 2.11 Å in the crystal).", "HSE06": 5.1, "DD-r²SCAN": 5.56, "HISS": 5.87, "r²SCAN": 4.3}, {"member": "F_O–v_Zr", "note": "It lies on site 1 of O's 4 kinds (1 Hf and 2 Zr at a mean 2.11 Å in the crystal). -2 is never the stable charge. Its own record has further notes.", "HSE06": 1.45, "DD-r²SCAN": 1.86, "HISS": 2.02, "r²SCAN": 0.74}, {"member": "C_O–F_O", "note": "It lies on site 1 of O's 4 kinds (1 Hf and 2 Zr at a mean 2.11 Å in the crystal) and site 4 of O's 4 kinds (2 Hf and 2 Zr at a mean 2.19 Å in the crystal). Its own record has further notes. It's outside the gap in r²SCAN.", "HSE06": 5.58, "DD-r²SCAN": 6.05, "HISS": 6.46, "r²SCAN": 4.77}, {"member": "F_O–O_i", "note": "It lies on site 1 of O's 4 kinds (1 Hf and 2 Zr at a mean 2.11 Å in the crystal). -2 is never the stable charge. Its own record has further notes. In F_O–O_i(-2), F has left its site. In F_O–O_i(-3), F has left its site.", "HSE06": 5.06, "DD-r²SCAN": 5.5, "HISS": 5.83, "r²SCAN": 4.25}, {"member": "F_O–Si_Hf", "note": "It lies on site 1 of O's 4 kinds (1 Hf and 2 Zr at a mean 2.11 Å in the crystal). Its own record has further notes. In F_O–Si_Hf(-2), F has left its site. In F_O–Si_Hf(-3), F has left its site. It's outside the gap in r²SCAN.", "HSE06": 5.38, "DD-r²SCAN": 5.89, "HISS": 6.19, "r²SCAN": 4.58}, {"member": "F_O–Sr_Hf", "note": "It lies on site 1 of O's 4 kinds (1 Hf and 2 Zr at a mean 2.11 Å in the crystal). -2 is never the stable charge. Its own record has further notes. It's outside the gap in r²SCAN.", "HSE06": 5.44, "DD-r²SCAN": 5.9, "HISS": 6.25, "r²SCAN": 4.61}, {"member": "F_O–Ta_Hf", "note": "It lies on site 3 of O's 4 kinds (2 Hf and 2 Zr at a mean 2.19 Å in the crystal). -3 is never the stable charge. Its own record has further notes. It's outside the gap in r²SCAN.", "HSE06": 5.46, "DD-r²SCAN": 5.83, "HISS": 6.18, "r²SCAN": 4.58}, {"member": "F_O–W_Hf", "note": "It lies on site 2 of O's 4 kinds (2 Hf and 1 Zr at a mean 2.11 Å in the crystal). -3 is never the stable charge.", "HSE06": 5.23, "DD-r²SCAN": 5.73, "HISS": 6.05, "r²SCAN": 4.42}], "agreement": {"margin": 0.03, "all methods": {"on_each_member's_sign": {"agree": 9, "disagree": 0}, "on_each_pair's_order": {"agree": 33, "disagree": 1, "too_close_to_tell": 2}}, "DD-r²SCAN against HSE06": {"on_each_member's_sign": {"agree": 9, "disagree": 0}, "on_each_pair's_order": {"agree": 33, "disagree": 1, "too_close_to_tell": 2}, "mean_difference": 0.447, "mean_absolute_difference_as_percent_of_the_mean_size": 10.0, "mean_absolute_difference_in_changes_between_members_as_percent_of_their_mean_size": 3.4}, "HISS against HSE06": {"on_each_member's_sign": {"agree": 9, "disagree": 0}, "on_each_pair's_order": {"agree": 34, "disagree": 0, "too_close_to_tell": 2}, "mean_difference": 0.746, "mean_absolute_difference_as_percent_of_the_mean_size": 16.7, "mean_absolute_difference_in_changes_between_members_as_percent_of_their_mean_size": 7.6}, "r²SCAN against HSE06": {"on_each_member's_sign": {"agree": 9, "disagree": 0}, "on_each_pair's_order": {"agree": 33, "disagree": 0, "too_close_to_tell": 3}, "mean_difference": -0.794, "mean_absolute_difference_as_percent_of_the_mean_size": 17.8, "mean_absolute_difference_in_changes_between_members_as_percent_of_their_mean_size": 3.7}}}, {"quantity": "the mean of the two charges' relaxation energies, in eV", "methods_and_checks": ["DFT, in supercells of 120 to 224 sites, with the screened hybrid HSE06, r²SCAN with 1/ε∞ of exact exchange (DD-r²SCAN), the middle-range hybrid HISS and plain r²SCAN. Each has its own band edges and its own curves, along the line between the two charges' minima. A small v is a vacancy. These missed their lab check: 20 in HSE06, mostly in GaN, were too large by 0.17 eV on average (53% of their mean), as an offset and not a factor, though changes within a host were good to 28%."], "members": [{"member": "F_O–v_Hf", "note": "It lies on site 2 of O's 4 kinds (2 Hf and 1 Zr at a mean 2.11 Å in the crystal). -2 is never the stable charge. Its own record has further notes. r²SCAN's rests on an extended curve.", "HSE06": 1.37, "DD-r²SCAN": 1.43, "HISS": 1.57, "r²SCAN": 1.05}, {"member": "F_O–v_O", "note": "It lies on site 1 of O's 4 kinds (1 Hf and 2 Zr at a mean 2.11 Å in the crystal) and site 2 of O's 4 kinds (2 Hf and 1 Zr at a mean 2.11 Å in the crystal).", "HSE06": 0.77, "DD-r²SCAN": 0.8, "HISS": 0.86, "r²SCAN": 0.68}, {"member": "F_O–v_Zr", "note": "It lies on site 1 of O's 4 kinds (1 Hf and 2 Zr at a mean 2.11 Å in the crystal). -2 is never the stable charge. Its own record has further notes.", "HSE06": 1.37, "DD-r²SCAN": 1.43, "HISS": 1.55, "r²SCAN": 1.02}, {"member": "C_O–F_O", "note": "It lies on site 1 of O's 4 kinds (1 Hf and 2 Zr at a mean 2.11 Å in the crystal) and site 4 of O's 4 kinds (2 Hf and 2 Zr at a mean 2.19 Å in the crystal). Its own record has further notes. HSE06's, DD-r²SCAN's, HISS's and r²SCAN's rest on an extended curve.", "HSE06": 0.86, "DD-r²SCAN": 0.94, "HISS": 1.35}, {"member": "F_O–O_i", "note": "It lies on site 1 of O's 4 kinds (1 Hf and 2 Zr at a mean 2.11 Å in the crystal). -2 is never the stable charge. Its own record has further notes. In F_O–O_i(-2), F has left its site. In F_O–O_i(-3), F has left its site. r²SCAN's rests on an extended curve.", "HSE06": 1.25, "DD-r²SCAN": 1.3, "HISS": 1.41, "r²SCAN": 1.14}, {"member": "F_O–Si_Hf", "note": "It lies on site 1 of O's 4 kinds (1 Hf and 2 Zr at a mean 2.11 Å in the crystal). Its own record has further notes. In F_O–Si_Hf(-2), F has left its site. In F_O–Si_Hf(-3), F has left its site.", "HSE06": 0.67, "DD-r²SCAN": 0.7, "HISS": 0.76, "r²SCAN": 0.54}, {"member": "F_O–Sr_Hf", "note": "It lies on site 1 of O's 4 kinds (1 Hf and 2 Zr at a mean 2.11 Å in the crystal). -2 is never the stable charge. Its own record has further notes. r²SCAN's rests on an extended curve.", "HSE06": 0.89, "DD-r²SCAN": 0.94, "HISS": 1.08, "r²SCAN": 0.75}, {"member": "F_O–Ta_Hf", "note": "It lies on site 3 of O's 4 kinds (2 Hf and 2 Zr at a mean 2.19 Å in the crystal). -3 is never the stable charge. Its own record has further notes. HSE06's, DD-r²SCAN's, HISS's and r²SCAN's rest on an extended curve.", "HSE06": 0.77, "DD-r²SCAN": 0.8, "HISS": 0.87}, {"member": "F_O–W_Hf", "note": "It lies on site 2 of O's 4 kinds (2 Hf and 1 Zr at a mean 2.11 Å in the crystal). -3 is never the stable charge.", "HSE06": 0.85, "DD-r²SCAN": 0.87, "r²SCAN": 0.74}]}, {"quantity": "the classical barrier to capturing an electron, in eV, where the level is in the gap and the curves give one under 2.5", "methods_and_checks": ["DFT, in supercells of 120 to 224 sites, with the screened hybrid HSE06, r²SCAN with 1/ε∞ of exact exchange (DD-r²SCAN), the middle-range hybrid HISS and plain r²SCAN. Each has its own band edges and its own curves, along the line between the two charges' minima. A small v is a vacancy. These missed their lab check: half of 16 in HSE06 were 0.12 to 2.3 eV where the measured activation energy is under 0.09, so a high one doesn't show that the real capture is slow."], "members": [{"member": "F_O–v_Hf", "note": "It lies on site 2 of O's 4 kinds (2 Hf and 1 Zr at a mean 2.11 Å in the crystal). -2 is never the stable charge. Its own record has further notes."}, {"member": "F_O–v_O", "note": "It lies on site 1 of O's 4 kinds (1 Hf and 2 Zr at a mean 2.11 Å in the crystal) and site 2 of O's 4 kinds (2 Hf and 1 Zr at a mean 2.11 Å in the crystal).", "HSE06": 0.02, "DD-r²SCAN": 0.0, "HISS": 0.02}, {"member": "F_O–v_Zr", "note": "It lies on site 1 of O's 4 kinds (1 Hf and 2 Zr at a mean 2.11 Å in the crystal). -2 is never the stable charge. Its own record has further notes. HSE06's and r²SCAN's rest on an extended curve."}, {"member": "C_O–F_O", "note": "It lies on site 1 of O's 4 kinds (1 Hf and 2 Zr at a mean 2.11 Å in the crystal) and site 4 of O's 4 kinds (2 Hf and 2 Zr at a mean 2.19 Å in the crystal). Its own record has further notes."}, {"member": "F_O–O_i", "note": "It lies on site 1 of O's 4 kinds (1 Hf and 2 Zr at a mean 2.11 Å in the crystal). -2 is never the stable charge. Its own record has further notes. In F_O–O_i(-2), F has left its site. In F_O–O_i(-3), F has left its site. DD-r²SCAN's rests on an extended curve.", "DD-r²SCAN": 0.07}, {"member": "F_O–Si_Hf", "note": "It lies on site 1 of O's 4 kinds (1 Hf and 2 Zr at a mean 2.11 Å in the crystal). Its own record has further notes. In F_O–Si_Hf(-2), F has left its site. In F_O–Si_Hf(-3), F has left its site.", "HSE06": 0.07, "DD-r²SCAN": 0.02, "HISS": 0.07}, {"member": "F_O–Sr_Hf", "note": "It lies on site 1 of O's 4 kinds (1 Hf and 2 Zr at a mean 2.11 Å in the crystal). -2 is never the stable charge. Its own record has further notes.", "DD-r²SCAN": 0.07}, {"member": "F_O–Ta_Hf", "note": "It lies on site 3 of O's 4 kinds (2 Hf and 2 Zr at a mean 2.19 Å in the crystal). -3 is never the stable charge. Its own record has further notes. HSE06's and DD-r²SCAN's rest on an extended curve.", "DD-r²SCAN": 0.03}, {"member": "F_O–W_Hf", "note": "It lies on site 2 of O's 4 kinds (2 Hf and 1 Zr at a mean 2.11 Å in the crystal). -3 is never the stable charge.", "HSE06": 0.06, "DD-r²SCAN": 0.02, "HISS": 0.06}]}, {"quantity": "the classical barrier to capturing a hole, in eV, where the level is in the gap and the curves give one under 2.5", "methods_and_checks": ["DFT, in supercells of 120 to 224 sites, with the screened hybrid HSE06, r²SCAN with 1/ε∞ of exact exchange (DD-r²SCAN), the middle-range hybrid HISS and plain r²SCAN. Each has its own band edges and its own curves, along the line between the two charges' minima. A small v is a vacancy. These missed their lab check: half of 16 in HSE06 were 0.12 to 2.3 eV where the measured activation energy is under 0.09, so a high one doesn't show that the real capture is slow."], "members": [{"member": "F_O–v_Hf", "note": "It lies on site 2 of O's 4 kinds (2 Hf and 1 Zr at a mean 2.11 Å in the crystal). -2 is never the stable charge. Its own record has further notes. HSE06's, DD-r²SCAN's, HISS's and r²SCAN's rest on an extended curve.", "HSE06": 0.0, "DD-r²SCAN": 0.04, "HISS": 0.05, "r²SCAN": 0.0}, {"member": "F_O–v_O", "note": "It lies on site 1 of O's 4 kinds (1 Hf and 2 Zr at a mean 2.11 Å in the crystal) and site 2 of O's 4 kinds (2 Hf and 1 Zr at a mean 2.11 Å in the crystal). HSE06's is over 2.5."}, {"member": "F_O–v_Zr", "note": "It lies on site 1 of O's 4 kinds (1 Hf and 2 Zr at a mean 2.11 Å in the crystal). -2 is never the stable charge. Its own record has further notes. HSE06's, DD-r²SCAN's and HISS's rest on an extended curve.", "HSE06": 0.01, "DD-r²SCAN": 0.05, "HISS": 0.06, "r²SCAN": 0.0}, {"member": "C_O–F_O", "note": "It lies on site 1 of O's 4 kinds (1 Hf and 2 Zr at a mean 2.11 Å in the crystal) and site 4 of O's 4 kinds (2 Hf and 2 Zr at a mean 2.19 Å in the crystal). Its own record has further notes. HSE06's is over 2.5."}, {"member": "F_O–O_i", "note": "It lies on site 1 of O's 4 kinds (1 Hf and 2 Zr at a mean 2.11 Å in the crystal). -2 is never the stable charge. Its own record has further notes. In F_O–O_i(-2), F has left its site. In F_O–O_i(-3), F has left its site. HSE06's is over 2.5."}, {"member": "F_O–Si_Hf", "note": "It lies on site 1 of O's 4 kinds (1 Hf and 2 Zr at a mean 2.11 Å in the crystal). Its own record has further notes. In F_O–Si_Hf(-2), F has left its site. In F_O–Si_Hf(-3), F has left its site. HSE06's is over 2.5."}, {"member": "F_O–Sr_Hf", "note": "It lies on site 1 of O's 4 kinds (1 Hf and 2 Zr at a mean 2.11 Å in the crystal). -2 is never the stable charge. Its own record has further notes. HSE06's is over 2.5."}, {"member": "F_O–Ta_Hf", "note": "It lies on site 3 of O's 4 kinds (2 Hf and 2 Zr at a mean 2.19 Å in the crystal). -3 is never the stable charge. Its own record has further notes. HSE06's is over 2.5."}, {"member": "F_O–W_Hf", "note": "It lies on site 2 of O's 4 kinds (2 Hf and 1 Zr at a mean 2.11 Å in the crystal). -3 is never the stable charge. HSE06's is over 2.5."}], "agreement": {"margin": 0.03, "all methods": {"on_each_member's_sign": {"agree": 0, "disagree": 0, "too_close_to_tell": 2}, "on_each_pair's_order": {"agree": 0, "disagree": 0, "too_close_to_tell": 1}}, "DD-r²SCAN against HSE06": {"on_each_member's_sign": {"agree": 0, "disagree": 0, "too_close_to_tell": 2}, "on_each_pair's_order": {"agree": 0, "disagree": 0, "too_close_to_tell": 1}, "mean_difference": 0.04, "mean_absolute_difference_as_percent_of_the_mean_size": null, "mean_absolute_difference_in_changes_between_members_as_percent_of_their_mean_size": null}, "HISS against HSE06": {"on_each_member's_sign": {"agree": 0, "disagree": 0, "too_close_to_tell": 2}, "on_each_pair's_order": {"agree": 0, "disagree": 0, "too_close_to_tell": 1}, "mean_difference": 0.05, "mean_absolute_difference_as_percent_of_the_mean_size": null, "mean_absolute_difference_in_changes_between_members_as_percent_of_their_mean_size": null}, "r²SCAN against HSE06": {"on_each_member's_sign": {"agree": 0, "disagree": 0, "too_close_to_tell": 2}, "on_each_pair's_order": {"agree": 0, "disagree": 0, "too_close_to_tell": 1}, "mean_difference": -0.005, "mean_absolute_difference_as_percent_of_the_mean_size": null, "mean_absolute_difference_in_changes_between_members_as_percent_of_their_mean_size": null}}}]}